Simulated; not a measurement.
{"formula": "Cu2AuGa", "space_group": "P4/mmm", "property": "Bader charges", "method": {"name": "r²SCAN, with Bader's analysis of the density", "program": "our DFT code", "known_error": "In our tests on over 100 crystals, our DFT code's and VASP's mean charges of an element differed by 0.01 e in the median, and by about 0.3 e at most, in perchlorates, where our DFT code's match a calculation with all the electrons."}, "notes": ["A Bader charge is not an oxidation state: in a salt it's usually smaller, and in an alloy it also counts how the atoms share the space.", "Our own script averages the atoms' charges, and gives any maximum of the density on a bond between two like atoms of a non-metal or metalloid to those atoms.", "Electrons between the atoms, as in an electride, count as an atom's unless the density has a maximum there.", "The values leave out spin–orbit coupling."], "structure": {"cell": {"a": 3.833, "c": 3.766}, "sites": [["Cu", "2e", 0, 0.5, 0.5], ["Au", "1a", 0, 0, 0], ["Ga", "1c", 0.5, 0.5, 0]], "relaxed_in": "r²SCAN", "starting_structure": "a calculated one from the Alexandria database"}, "values": {"mean_charges_e": {"Cu": 0.14, "Au": -0.73, "Ga": 0.45}, "mean_basin_volumes_Å3": {"Cu": 11.8, "Au": 19.0, "Ga": 12.8}}, "ground_state": {"method": "r²SCAN", "program": "our DFT code", "energy_above_hull_meV_per_atom": 31, "magnetic_order": "none"}, "notes_on_the_results": {"notes": ["The remaining notes are on the crystal's structure and ground state.", "Another structure of this formula, one from OQMD in space group Pmmn, lies 26 meV per atom below the crystal."]}, "run_times": {"this_property": ["Our DFT code, r²SCAN single point with Bader charges (4 atoms, 3,718 k-points): 34 s on 4 vCPUs (Intel Xeon)."]}}